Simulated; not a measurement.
{"material": "amorphous SiO₂/largely crystalline HfO₂ with an oxide layer of 50% Ba and 50% Sc", "family": "dipole layers between amorphous silica and largely crystalline hafnia", "design": {"dopant": "Sc", "codopant": "Ba", "share": 50}, "added_cations_1e14_per_cm2": {"Ba": 3.63, "Sc": 3.63}, "method": "Learned potentials made this structure. NEP89 quenched the two films, and PET-MAD relaxed them, and then, with every mass set to 25 u, melted the middle of the stack at 5000 K, held it at 3200 K for 4.5 ps, cooled it to 1400 K in 9 ps and then to 100 K, and relaxed it. r²SCAN at 500 eV (PAW, Γ point, dipole correction) then relaxed it for up to 12 steps, towards 0.12 eV/Å. Atoms tagged 0 stayed where the potentials put them, and those tagged 2 moved as one body. The undoped stacks' and crystalline oxides' values were calculated beforehand in the DFT code, with the same PAW files. A threshold shift is the vacuum step of a blank, which is the same stack with a layer of HfO₂, less this stack's.", "check_against_measurements": "This method missed its check: for six elements, differences between mean shifts were 0.32 V off, where 0.25 was allowed and predicting no change gives 0.44. That supports a large change's direction, and not its size. The other quantities are unchecked. No measured shift was compared for Ba. Measured with Sc alone, in other stacks: −0.05 V for a whole film of its oxide, with fixed charge taken out (Adachi et al., ECS Transactions 11(4), 157, 2007).", "limits": "There is no silicon channel, gate metal or fixed charge, and the layer was put at the interface by hand. The potentials have no explicit long-range electrostatics. PET-MAD's energies favour large dipoles more than r²SCAN's do, so it probably exaggerates differences between layers. The slab's free faces can set its gap. The melt's height is fixed by an assumed volume for each oxide, which the added thickness mostly repeats.", "note": "This is one small glass. Its step scatters from glass to glass by 0.6 to 1.2 V, depending on the layer, so only the mean of many is a prediction. A state's shares are as the DFT code divides it among the atoms, and another division would give other shares.", "zero_of_the_shifts": "The blank only adds HfO₂ to HfO₂, which should shift nothing, yet its vacuum step lies 0.26 ± 0.05 V from that of the stack with no layer, for an unknown cause. So the zero of these shifts is unsure by about that much, and those from the blank were mostly more negative than the measured ones.", "threshold_shift_of_all_cells_V": {"mean": -0.88, "standard_error": 0.081, "cells": 128, "mean_from_the_stack_with_no_layer": -0.615}, "r2SCAN": {"vacuum_step_hafnia_less_silica_eV": -1.553, "slab_gap_eV": 3.779, "highest_filled_state_shares": {"Si": 0.05, "O": 0.92, "Hf": 0.0, "Sc": 0.0, "Ba": 0.04}, "lowest_empty_state_shares": {"Si": 0.0, "O": 0.39, "Hf": 0.61, "Sc": 0.0, "Ba": 0.0}, "threshold_shift_V": 0.312, "largest_force_left_eV_per_angstrom": 0.052, "dopants": {"Ba": {"effective_coordination_number": 6.63, "oxygen_bond_angstrom": 2.775, "share_of_its_oxygens_on_Si": 0.62, "share_of_its_oxygens_on_Hf": 0.41}, "Sc": {"effective_coordination_number": 4.9, "oxygen_bond_angstrom": 2.062, "share_of_its_oxygens_on_Si": 0.56, "share_of_its_oxygens_on_Hf": 0.38}}, "Si_O_Si_bridges": 42, "oxygens_on_one_Si": 12, "O_O_bonds": 0}, "structure_from_the_learned_potentials": {"cell_angstrom": [10.5, 10.5, 29.0], "elements": "Si Si O O O O Si Si O Si Si Si O O Si O O O O O Si Si Si O Si Si O O Si Si O Si O O O O O Si Si O O O O O O O O O O O Si O Si O O O Si O O O Si O O O O O O O O Si Si O O O O O Hf Hf Hf O O O Hf O O O O O Hf O Hf O Hf O O O O Hf O O Hf O Hf Hf Hf O O Hf Hf O Hf O O O O O Hf O O O O O Hf Hf Hf O Hf O Hf O O O O O O Hf O O O O O Hf O Hf O O O O O Sc O O Ba Ba Sc Sc Sc O Ba O O Ba", "tags": "111011101000100000101010100111110001000011100110010010100101111001100101112111111212122221212121122212221112112222121112212121122211112222221121111111111111111111", "positions_angstrom": [[1.874, 0.415, 12.431], [8.066, 1.097, 9.221], [1.902, 5.692, 9.564], [2.651, 1.291, 7.216], [2.227, 10.064, 13.744], [10.171, 7.457, 10.635], [4.422, 7.96, 12.557], [8.625, 1.405, 6.106], [8.26, 6.508, 12.106], [2.862, 2.906, 7.146], [1.826, 6.92, 8.499], [10.411, 3.842, 6.057], [5.295, 6.52, 12.402], [6.499, 3.457, 7.38], [7.624, 4.631, 7.424], [4.256, 3.054, 6.225], [7.015, 5.874, 6.6], [8.949, 10.359, 5.684], [8.739, 9.115, 12.188], [7.37, 8.236, 5.558], [9.202, 0.233, 12.018], [3.783, 0.12, 7.254], [2.981, 4.537, 9.875], [3.461, 9.398, 6.222], [8.751, 7.772, 11.169], [7.291, 8.768, 8.764], [8.755, 1.414, 7.75], [7.198, 4.876, 14.107], [1.587, 4.022, 15.494], [7.853, 3.908, 10.286], [8.248, 0.716, 13.239], [5.271, 5.045, 11.691], [2.096, 7.242, 5.353], [6.136, 8.044, 7.874], [7.091, 1.838, 5.62], [4.466, 3.992, 12.723], [9.135, 4.276, 6.969], [0.604, 6.722, 5.84], [6.324, 7.329, 6.411], [3.176, 3.6, 8.605], [2.771, 1.784, 12.778], [0.248, 0.612, 12.443], [7.334, 2.421, 9.765], [7.843, 4.937, 8.988], [9.776, 2.42, 5.475], [7.501, 8.017, 10.156], [1.846, 8.311, 9.352], [1.421, 3.504, 6.64], [3.222, 7.095, 7.676], [9.246, 3.824, 11.004], [3.409, 7.758, 6.198], [8.639, 8.682, 7.805], [8.018, 6.184, 13.67], [4.869, 7.239, 5.689], [3.942, 8.414, 11.042], [10.0, 7.893, 5.575], [8.78, 8.806, 6.157], [2.322, 10.399, 10.965], [7.026, 10.352, 9.012], [6.656, 4.416, 11.291], [2.95, 3.386, 12.666], [7.374, 7.554, 14.288], [2.349, 3.784, 11.197], [5.224, 0.85, 7.029], [3.758, 9.966, 8.714], [2.018, 5.512, 16.095], [4.368, 5.175, 10.346], [0.204, 5.249, 5.22], [0.657, 6.54, 7.458], [2.995, 9.263, 9.996], [5.748, 2.313, 6.508], [9.059, 0.616, 10.449], [0.879, 4.129, 18.15], [6.24, 2.448, 20.047], [7.917, 2.482, 23.775], [7.808, 2.608, 16.193], [7.481, 5.996, 18.411], [4.962, 4.073, 19.67], [4.989, 7.854, 19.649], [3.48, 0.855, 17.983], [0.966, 0.724, 18.094], [2.667, 5.987, 23.768], [10.122, 7.793, 19.609], [10.358, 2.485, 23.718], [8.779, 0.737, 17.981], [7.919, 5.981, 23.77], [2.66, 9.486, 23.772], [10.312, 7.738, 21.761], [9.063, 7.734, 23.347], [10.472, 8.719, 15.245], [6.476, 9.482, 22.247], [0.979, 2.456, 20.099], [9.064, 0.731, 23.35], [1.013, 5.977, 20.038], [7.589, 4.229, 21.958], [6.283, 7.802, 18.132], [0.962, 9.489, 20.082], [3.81, 0.733, 23.348], [5.062, 0.732, 21.763], [7.592, 0.73, 21.961], [2.269, 2.539, 18.439], [5.063, 7.731, 21.761], [3.81, 7.735, 23.345], [3.813, 4.234, 23.349], [10.078, 0.737, 19.623], [6.248, 9.559, 20.048], [2.415, 2.81, 16.249], [1.227, 5.987, 22.241], [7.536, 9.565, 18.193], [3.38, 4.394, 18.48], [6.477, 5.981, 22.246], [7.59, 7.733, 21.959], [5.062, 4.232, 21.764], [10.314, 0.733, 21.762], [3.716, 9.486, 19.664], [10.359, 5.986, 23.715], [2.008, 5.921, 18.157], [7.698, 9.518, 15.981], [3.717, 2.412, 19.916], [2.34, 7.738, 21.953], [2.342, 0.736, 21.956], [2.816, 9.177, 16.401], [6.476, 2.479, 22.248], [7.554, 2.483, 18.166], [1.224, 9.487, 22.242], [8.927, 9.495, 19.775], [4.879, 0.738, 19.574], [10.354, 9.487, 23.717], [1.227, 2.486, 22.244], [2.665, 2.486, 23.773], [8.949, 2.49, 19.763], [8.823, 7.794, 17.94], [8.94, 6.042, 19.857], [6.201, 4.23, 18.11], [5.101, 9.482, 23.715], [9.064, 4.231, 23.345], [5.107, 2.482, 23.721], [5.109, 5.986, 23.721], [7.912, 9.482, 23.78], [2.341, 4.235, 21.958], [3.601, 7.051, 18.518], [10.047, 4.227, 19.636], [10.313, 4.232, 21.759], [2.22, 9.564, 18.292], [6.203, 0.747, 18.016], [5.982, 5.971, 20.066], [7.607, 6.039, 16.443], [3.262, 7.496, 13.604], [1.025, 7.787, 18.097], [8.871, 7.73, 15.858], [5.367, 9.126, 13.234], [2.13, 4.073, 13.882], [0.265, 5.412, 11.947], [5.144, 5.962, 15.354], [7.234, 9.488, 13.869], [1.863, 8.434, 14.85], [8.61, 4.368, 15.737], [0.019, 3.646, 15.409], [9.839, 0.939, 15.557], [8.738, 4.309, 18.001], [9.444, 6.07, 14.468], [4.037, 0.765, 15.488]]}, "structure_after_r2SCAN": {"cell_angstrom": [10.5, 10.5, 29.0], "elements": "Si Si O O O O Si Si O Si Si Si O O Si O O O O O Si Si Si O Si Si O O Si Si O Si O O O O O Si Si O O O O O O O O O O O Si O Si O O O Si O O O Si O O O O O O O O Si Si O O O O O Hf Hf Hf O O O Hf O O O O O Hf O Hf O Hf O O O O Hf O O Hf O Hf Hf Hf O O Hf Hf O Hf O O O O O Hf O O O O O Hf Hf Hf O Hf O Hf O O O O O O Hf O O O O O Hf O Hf O O O O O Sc O O Ba Ba Sc Sc Sc O Ba O O Ba", "tags": "111011101000100000101010100111110001000011100110010010100101111001100101112111111212122221212121122212221112112222121112212121122211112222221121111111111111111111", "positions_angstrom": [[1.903, 0.42, 12.362], [8.074, 1.084, 9.197], [1.922, 5.7, 9.558], [2.651, 1.291, 7.216], [2.263, 10.033, 13.638], [10.194, 7.355, 10.423], [4.446, 7.931, 12.455], [8.625, 1.405, 6.106], [8.315, 6.438, 11.921], [2.862, 2.906, 7.146], [1.826, 6.92, 8.499], [10.411, 3.842, 6.057], [5.359, 6.522, 12.322], [6.499, 3.457, 7.38], [7.624, 4.631, 7.424], [4.256, 3.054, 6.225], [7.015, 5.874, 6.6], [8.949, 10.359, 5.684], [8.903, 9.054, 12.075], [7.37, 8.236, 5.558], [9.268, 0.19, 11.9], [3.783, 0.12, 7.254], [3.013, 4.558, 9.842], [3.461, 9.398, 6.222], [8.822, 7.724, 11.037], [7.291, 8.768, 8.764], [8.755, 1.414, 7.75], [7.192, 4.844, 13.906], [1.591, 4.019, 15.281], [7.862, 3.872, 10.256], [8.244, 0.666, 13.055], [5.303, 5.037, 11.641], [2.096, 7.242, 5.353], [6.136, 8.044, 7.874], [7.091, 1.838, 5.62], [4.488, 3.984, 12.658], [9.135, 4.276, 6.969], [0.604, 6.722, 5.84], [6.324, 7.329, 6.411], [3.176, 3.6, 8.605], [2.82, 1.771, 12.724], [0.28, 0.64, 12.383], [7.328, 2.392, 9.743], [7.843, 4.937, 8.988], [9.776, 2.42, 5.475], [7.496, 8.03, 10.153], [1.829, 8.324, 9.326], [1.421, 3.504, 6.64], [3.222, 7.095, 7.676], [9.252, 3.735, 10.971], [3.409, 7.758, 6.198], [8.639, 8.682, 7.805], [8.028, 6.135, 13.47], [4.869, 7.239, 5.689], [3.964, 8.392, 10.957], [10.0, 7.893, 5.575], [8.78, 8.806, 6.157], [2.327, 10.405, 10.902], [7.026, 10.352, 9.012], [6.66, 4.366, 11.243], [2.984, 3.372, 12.566], [7.416, 7.526, 14.061], [2.384, 3.735, 11.103], [5.224, 0.85, 7.029], [3.758, 9.966, 8.714], [2.006, 5.53, 15.834], [4.393, 5.202, 10.306], [0.204, 5.249, 5.22], [0.657, 6.54, 7.458], [2.994, 9.253, 9.958], [5.748, 2.313, 6.508], [9.135, 0.58, 10.342], [0.93, 4.114, 17.834], [6.304, 2.435, 19.715], [7.986, 2.466, 23.442], [7.828, 2.56, 15.911], [7.555, 5.974, 18.132], [5.022, 4.06, 19.338], [5.058, 7.832, 19.319], [3.529, 0.83, 17.682], [1.016, 0.707, 17.751], [2.736, 5.971, 23.436], [10.195, 7.775, 19.294], [10.428, 2.469, 23.385], [8.828, 0.716, 17.69], [7.988, 5.965, 23.437], [2.73, 9.47, 23.439], [10.382, 7.722, 21.428], [9.133, 7.718, 23.014], [10.519, 8.696, 15.027], [6.546, 9.466, 21.914], [1.046, 2.435, 19.772], [9.134, 0.715, 23.017], [1.084, 5.96, 19.728], [7.659, 4.213, 21.625], [6.331, 7.784, 17.791], [1.036, 9.481, 19.759], [3.88, 0.717, 23.015], [5.132, 0.716, 21.43], [7.661, 0.714, 21.629], [2.338, 2.526, 18.121], [5.133, 7.715, 21.428], [3.88, 7.719, 23.012], [3.882, 4.218, 23.016], [10.147, 0.719, 19.299], [6.324, 9.54, 19.722], [2.47, 2.818, 15.98], [1.297, 5.971, 21.909], [7.596, 9.543, 17.903], [3.429, 4.378, 18.176], [6.546, 5.965, 21.914], [7.66, 7.718, 21.627], [5.132, 4.217, 21.432], [10.384, 0.717, 21.429], [3.794, 9.456, 19.341], [10.429, 5.97, 23.382], [2.064, 5.91, 17.872], [7.752, 9.486, 15.726], [3.791, 2.396, 19.591], [2.41, 7.722, 21.62], [2.411, 0.721, 21.623], [2.954, 9.099, 16.158], [6.545, 2.463, 21.915], [7.602, 2.445, 17.876], [1.294, 9.471, 21.909], [9.004, 9.472, 19.47], [4.937, 0.717, 19.25], [10.424, 9.471, 23.384], [1.297, 2.47, 21.911], [2.735, 2.47, 23.44], [9.012, 2.463, 19.464], [8.876, 7.76, 17.667], [9.021, 6.018, 19.562], [6.241, 4.215, 17.775], [5.171, 9.466, 23.382], [9.133, 4.215, 23.012], [5.177, 2.466, 23.388], [5.179, 5.97, 23.388], [7.982, 9.467, 23.447], [2.411, 4.22, 21.625], [3.692, 6.986, 18.216], [10.108, 4.196, 19.32], [10.383, 4.216, 21.426], [2.287, 9.567, 17.991], [6.25, 0.716, 17.689], [6.067, 5.954, 19.745], [7.661, 6.018, 16.179], [3.272, 7.425, 13.452], [1.092, 7.772, 17.785], [8.932, 7.692, 15.598], [5.35, 9.112, 13.157], [2.105, 4.106, 13.688], [0.292, 5.347, 11.835], [5.183, 6.004, 15.264], [7.263, 9.457, 13.691], [1.903, 8.351, 14.679], [8.625, 4.316, 15.474], [0.038, 3.604, 15.187], [9.918, 0.909, 15.291], [8.778, 4.277, 17.713], [9.466, 6.025, 14.253], [4.173, 0.689, 15.194]]}, "run_times": ["melt and quench of 2 cells with the learned potential PET-MAD, 64 runs (162 atoms): 1,989 to 7,762 s each on 4 vCPUs (AMD EPYC, Intel Xeon).", "r²SCAN relaxation, 128 runs (162 atoms): 109 to 644 s each on 16 vCPUs (AMD EPYC, Intel Xeon).", "HSE06 single point, 4 runs (162 atoms): 524 to 730 s each on 16 vCPUs (AMD EPYC)."]}